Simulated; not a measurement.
{"material": "amorphous Ge₁₆Sb₁₀As₆S₆₈", "family": "infrared chalcogenide glasses", "design": {"base": "S", "second": "Sb", "second_percent": 10, "third": "As", "third_percent": 6, "fourth": "Ge", "fourth_percent": 16}, "nominal_atomic_percent": {"As": 6.0, "Ge": 16.0, "S": 68.0, "Sb": 10.0}, "method": "One cell of this glass, which learned potentials quenched from the melt and DFT then relaxed. One cell's values scatter about the glass's. The melts were cooled under a load, which was chosen to bring six trial glasses near their measured densities. So fast a quench leaves more disorder than a real glass has, and the composition may really crystallise or unmix. VASP then calculated the cells in r²SCAN+rVV10 at one k-point, without spin. A learned potential proposes how the ions follow a strain or a field, and directions in which it slides are pinned. That can leave one cell's modulus a fifth too high. The moduli are Voigt's averages, an upper bound. Neighbours are counted within 0.4 Å of the sum of their covalent radii but not across four-membered rings, and their means are over the atoms. The mean bond length averages each kind of bond's median. The formation energy is from the elements' crystals and molecules, with no correction. The electrons' responses are plain r²SCAN's. The spectrum is of independent electrons on a finer mesh, with the empty bands raised by HSE06's shift. Tauc's line is fitted where α is 100,000 to 400,000 per cm. The index is at 1550 nm, from that spectrum alone. The index leaves out the defects' absorption, below the Tauc gap or under 0.25 eV in r²SCAN. A nearly gapless cell's index can be a fifth from the others'.", "check_against_measurements": {"summary": "Against measurements on chalcogenide films and glasses, this method's mean error, and its root-mean-square error in a change, were: density 3% low and 4% (32 cases, and 1 with no value); Young's modulus 14% low and 20% (32 cases); index 7% high and 11% (18 cases); dielectric constant κ 4% high and 24% (8 cases, and 2 with no value); Tauc gap 22% low and 29% (27 cases). Over amorphous materials of all sorts, they were 1% high and 2% for 50 bond lengths, and 1% high and 13% for 53 coordination numbers. Between like materials the Tauc gap did no better than predicting no change. There were too few cases to judge dielectric constant κ. No formation energy or thermal conductivity was compared.", "properties": {"density": {"bar": "met", "least_change_taken_as_resolved": "10%"}, "Young's modulus": {"bar": "missed, with an error in a change of 20%, against a bar of 13% and 44% for predicting no change", "least_change_taken_as_resolved": "22%"}, "refractive index": {"bar": "missed, with an error in a change of 11%, against a bar of 3.5% and 22% for predicting no change", "least_change_taken_as_resolved": "13%"}, "mean bond length": {"bar": "missed, with an error in a change of 2.7% among films, against a bar of 2% and 22% for predicting no change", "least_change_taken_as_resolved": "4%"}, "mean coordination number": {"bar": "missed, with an error in a change of 13% (15% among films), against a bar of 10% and 69% for predicting no change", "least_change_taken_as_resolved": "17%"}}, "failed": {"Tauc gap, between like materials": "an error in a change of 29%, against a bar of 9% and 24% for predicting no change"}}, "atoms_in_the_cell": {"As": 6, "Ge": 16, "S": 68, "Sb": 10}, "density_g_per_cm3": 2.951, "youngs_modulus_gpa": 15.226, "mean_coordination": 2.5, "mean_bond_length_angstrom": 2.294, "formation_energy_ev_per_atom": -0.18, "bulk_modulus_gpa": 10.387, "shear_modulus_gpa": 6.063, "failures": [], "structure_from_the_learned_potential": {"cubic_cell_side_angstrom": 14.257, "positions_angstrom": {"As": [[9.435, 11.774, 5.088], [7.193, 12.464, 10.988], [13.675, 7.194, 2.977], [7.286, 3.476, 12.608], [2.473, 11.373, 2.653], [3.027, 6.725, 4.706]], "Ge": [[5.407, 10.051, 1.207], [12.903, 3.143, 11.623], [5.603, 5.771, 10.299], [7.689, 12.798, 2.308], [5.667, 0.075, 7.352], [10.319, 4.102, 13.734], [10.471, 6.354, 4.062], [14.004, 2.125, 6.931], [13.888, 9.561, 12.957], [1.34, 9.66, 7.588], [9.204, 11.056, 9.287], [13.185, 4.474, 5.273], [3.796, 4.098, 3.315], [5.193, 2.975, 8.759], [0.293, 12.969, 12.735], [9.935, 9.08, 6.431]], "S": [[2.528, 7.788, 7.902], [1.329, 10.961, 12.967], [8.61, 2.687, 5.193], [3.122, 6.078, 2.523], [2.719, 13.153, 1.24], [4.682, 13.933, 9.366], [7.809, 14.094, 6.906], [13.921, 13.486, 0.663], [9.545, 11.686, 2.788], [9.39, 8.686, 0.426], [13.192, 1.964, 13.451], [12.778, 12.787, 11.468], [4.777, 12.814, 6.048], [11.878, 13.448, 0.708], [14.024, 6.549, 5.152], [6.342, 8.032, 1.335], [10.007, 9.071, 8.702], [7.094, 0.305, 3.575], [8.124, 0.271, 10.643], [0.191, 7.641, 13.928], [13.513, 9.028, 7.49], [8.069, 10.002, 5.651], [12.728, 3.961, 7.375], [5.875, 11.553, 2.81], [3.248, 9.639, 1.4], [8.772, 1.592, 3.518], [1.579, 14.051, 4.476], [9.08, 11.237, 11.501], [7.037, 11.428, 8.957], [11.314, 10.537, 5.472], [7.41, 3.394, 9.185], [4.059, 4.836, 8.976], [5.957, 3.68, 2.967], [5.871, 7.289, 6.736], [0.264, 10.681, 2.386], [5.306, 7.962, 10.407], [2.223, 10.703, 5.832], [1.406, 11.097, 9.298], [8.509, 5.993, 3.103], [8.022, 13.559, 0.192], [10.528, 12.581, 8.369], [6.28, 2.257, 0.112], [1.665, 0.151, 11.815], [13.339, 8.812, 10.92], [2.666, 2.508, 2.225], [10.794, 8.817, 13.198], [6.293, 0.292, 13.864], [5.383, 4.723, 12.271], [3.414, 4.624, 5.466], [5.195, 7.715, 4.854], [0.39, 9.152, 3.774], [6.08, 10.649, 13.442], [9.806, 2.142, 0.292], [4.931, 2.099, 6.759], [11.939, 5.226, 0.462], [0.223, 2.747, 4.81], [11.481, 4.39, 3.85], [10.241, 6.874, 6.253], [1.501, 1.999, 8.303], [11.975, 10.372, 13.894], [0.147, 4.74, 11.698], [10.808, 4.069, 11.534], [8.296, 5.109, 13.809], [7.56, 5.441, 9.267], [11.515, 7.974, 2.975], [13.084, 0.151, 7.074], [12.585, 1.812, 9.9], [4.582, 1.492, 10.334]], "Sb": [[4.676, 8.907, 8.184], [9.449, 0.527, 8.617], [13.2, 10.712, 9.376], [11.193, 0.632, 13.052], [2.33, 13.072, 6.605], [0.196, 0.187, 9.568], [7.172, 4.757, 4.774], [3.549, 0.349, 3.112], [7.281, 8.477, 13.376], [12.727, 6.346, 12.644]]}}, "structure_relaxed_by_dft": {"cubic_cell_side_angstrom": 14.125, "positions_angstrom": {"As": [[9.335, 11.601, 5.028], [7.051, 12.438, 10.857], [13.568, 7.027, 2.945], [7.109, 3.468, 12.594], [2.464, 11.229, 2.513], [3.038, 6.806, 4.658]], "Ge": [[5.393, 9.968, 1.099], [12.663, 3.245, 11.659], [5.465, 5.755, 10.288], [7.648, 12.687, 2.256], [5.628, 0.068, 7.219], [10.092, 4.222, 13.737], [10.378, 6.201, 4.064], [13.961, 2.089, 7.025], [14.079, 9.396, 12.704], [1.296, 9.524, 7.443], [9.117, 10.917, 9.248], [13.098, 4.346, 5.263], [3.72, 4.106, 3.32], [5.129, 2.976, 8.676], [0.324, 12.795, 12.602], [9.818, 8.898, 6.428]], "S": [[2.457, 7.684, 7.934], [1.563, 10.913, 12.716], [8.448, 2.656, 5.301], [3.114, 6.085, 2.484], [2.672, 13.053, 1.107], [4.645, 13.77, 9.226], [7.756, 13.887, 6.771], [13.676, 13.305, 0.586], [9.444, 11.465, 2.738], [9.518, 8.935, 0.163], [13.004, 1.977, 13.409], [12.804, 12.74, 11.09], [4.796, 12.679, 5.862], [11.636, 13.243, 0.624], [13.997, 6.381, 5.115], [6.535, 8.067, 1.149], [9.861, 8.877, 8.713], [7.021, 0.343, 3.461], [8.047, 0.348, 10.482], [0.187, 7.59, 13.949], [13.344, 8.771, 7.293], [7.96, 9.857, 5.671], [12.62, 3.863, 7.393], [5.785, 11.5, 2.705], [3.246, 9.471, 1.301], [8.7, 1.648, 3.574], [1.529, 13.758, 4.366], [8.94, 11.192, 11.46], [6.962, 11.324, 8.869], [11.198, 10.37, 5.472], [7.321, 3.391, 9.181], [3.947, 4.812, 8.923], [5.867, 3.612, 3.017], [5.848, 7.175, 6.737], [0.238, 10.538, 2.336], [5.151, 7.941, 10.399], [2.33, 10.481, 5.736], [1.105, 11.119, 9.005], [8.439, 5.833, 3.083], [8.027, 13.396, 0.127], [10.499, 12.405, 8.341], [6.106, 2.156, 0.15], [1.638, 0.196, 11.607], [13.863, 8.411, 10.713], [2.528, 2.537, 2.244], [10.869, 8.98, 12.759], [6.273, 0.239, 13.651], [5.179, 4.646, 12.224], [3.325, 4.689, 5.456], [5.24, 7.676, 4.846], [0.387, 9.004, 3.708], [5.892, 10.66, 13.182], [9.636, 2.248, 0.482], [4.853, 2.097, 6.66], [11.77, 5.281, 0.551], [0.272, 2.552, 4.893], [11.397, 4.22, 3.856], [10.143, 6.685, 6.268], [1.516, 1.958, 8.513], [12.172, 10.508, 13.25], [0.106, 4.749, 11.593], [10.564, 4.121, 11.53], [8.056, 5.171, 13.779], [7.437, 5.446, 9.274], [11.416, 7.846, 3.024], [13.204, 14.107, 7.38], [12.279, 1.941, 9.904], [4.584, 1.441, 10.243]], "Sb": [[4.618, 8.831, 8.123], [9.379, 0.497, 8.463], [12.925, 10.194, 9.274], [10.897, 0.786, 13.056], [2.398, 12.849, 6.484], [0.002, 0.387, 9.732], [7.076, 4.722, 4.829], [3.467, 0.361, 3.018], [7.371, 8.669, 13.018], [12.569, 6.395, 12.573]]}}, "run_times": ["melt and quench on a learned NEP in LAMMPS, and an anneal on PET-MAD-S 1.6, 6 runs (100 atoms): 687 to 743 s each on 4 vCPUs (Intel Xeon).", "r²SCAN+rVV10 relaxation in VASP, 6 runs (100 atoms): 503 to 1,958 s each on 16 vCPUs (Intel Xeon).", "r²SCAN response to a field in VASP, 4 runs (100 atoms): 974 to 2,862 s each on 16 vCPUs (AMD EPYC, Intel Xeon).", "r²SCAN+rVV10 force constants in VASP, 3 runs (100 atoms): 536 to 934 s each on 16 vCPUs (AMD EPYC, Intel Xeon).", "r²SCAN+rVV10 elastic constants in VASP, 6 runs (100 atoms): 620 to 1,100 s each on 16 vCPUs (AMD EPYC, Intel Xeon).", "HSE06 levels in VASP, 4 runs (100 atoms): 134 to 323 s each on 16 vCPUs (AMD EPYC, Intel Xeon).", "r²SCAN optical spectrum in VASP, 4 runs (100 atoms): 439 to 765 s each on 16 vCPUs (AMD EPYC, Intel Xeon)."]}